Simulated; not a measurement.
{"formula": "RhPt5Zn4", "space_group": "P4/mmm", "property": "plasma frequency and Fermi velocity", "method": {"name": "r²SCAN", "program": "The DFT code and BoltzTraP2 26.3.1", "known_error": "In our tests on 28 metals, its plasma frequencies missed the measured ones by 13% in the median and were mostly too high, most of all in the magnets Fe and FeSn, at 1.7 and 2.6 times the measured."}, "notes": ["BoltzTraP2 interpolated the bands from 387 irreducible k-points. The sums over the Fermi surface are at 300 K, without spin–orbit coupling. The plasma frequency is Drude's, unscreened. All electrons are taken to have one mean free path λ, which isn't calculated. Correlations that make electrons heavier are left out.", "These are the figures of the magnetic order that is given, and can change much with that order.", "The remaining notes are on the crystal's structure and ground state.", "The magnetic orders were compared without spin–orbit coupling, which is strong on Rh, and can change which is lowest.", "r²SCAN can give a metal moments that are too large, or that the real one lacks, and can choose the wrong order."], "structure": {"cell": {"a": 2.814, "c": 18.026}, "sites": [["Rh", "1a", 0, 0, 0], ["Pt", "1d", 0.5, 0.5, 0.5], ["Pt", "2h", 0.5, 0.5, 0.1062], ["Pt", "2h", 0.5, 0.5, 0.3035], ["Zn", "2g", 0, 0, 0.2044], ["Zn", "2g", 0, 0, 0.4016]], "relaxed_in": "r²SCAN", "starting_structure": "a calculated one from the Alexandria database"}, "values": {"plasma_frequency_eV": 6.08, "rms_fermi_velocity_1e5_m_per_s": 7.55, "resistivity_times_mean_free_path_1e-16_ohm_m2": 11.2, "lowest_plasma_frequency_eV": 5.16, "highest_plasma_frequency_eV": 6.49, "resistivity_times_mean_free_path_along_best_axis_1e-16_ohm_m2": 9.44, "resistivity_times_mean_free_path_along_worst_axis_1e-16_ohm_m2": 17.9, "spin_polarisation_of_current_percent": 25}, "ground_state": {"method": "r²SCAN", "program": "dft", "energy_above_hull_meV_per_atom": 20, "magnetic_order": "ferromagnetic"}, "notes_on_the_results": {"notes": ["The plasma frequency is 6.49 eV in the ab plane and 5.16 along c, with a root mean square of 6.08.", "The resistivity times λ is 9.44 × 10⁻¹⁶ Ω m² in the ab plane and 17.9 along c, with a harmonic mean of 11.2.", "The mean plasma frequency is 4.81 eV for the majority spin and 3.72 eV for the minority spin, which add in squares. In these sums the two spins have 0.16 and 0.20 states per eV and atom, with root-mean-square velocities of 8.99 and 6.18 × 10⁵ m/s. With one relaxation time, the current's spin polarisation is 25%, in favour of the majority spin."]}, "run_times": {"this_property": ["r²SCAN single point with band energies, 5 runs (10 atoms, 676 k-points, spin-polarised): from 17 s (bands at 70 k-points) to 35 s (bands at 320 k-points) on 16 vCPUs (AMD EPYC), summing to 2.2 min.", "BoltzTraP2, band interpolation and Boltzmann transport, 3 runs (10 atoms, 31 bands): from 35 s (387 irreducible k-points) to 50 s (165 irreducible k-points) on 4 vCPUs (AMD EPYC), summing to 2.2 min.", "Together these used 44 vCPU-minutes."]}}